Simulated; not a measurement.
{"formula": "K3AgF6", "space_group": "P2_1/c", "property": "phonon spectrum", "method": {"name": "harmonic phonons by finite displacements in r²SCAN", "program": "Our DFT code for the forces and phonopy 4.13 for the interpolation, with our own scripts for the force constants and sums", "known_error": "In our tests of r²SCAN, 11 of 136 crystals with a measured structure had an imaginary mode, and in 7 crystals whose lowest mode was at 20i to 73i cm⁻¹, VASP's lay within 9 cm⁻¹ of it."}, "notes": ["The force constants are from frozen waves at 8 distinct wavevectors, on a superlattice that is at least 12 Å across.", "The LO–TO splitting is from Born charges and ε∞ found by perturbation theory in our DFT code with PBEsol+U, on the crystal as relaxed in PBEsol+U, with a U of 5 eV on Ag, so the longitudinal modes and the highest frequency are less sure than the rest.", "The optical frequencies at Γ are without the shift of the longitudinal modes.", "The zone's boundary is listed only where a wave doubles the cell.", "The dispersion's lines are in the reciprocal axes of the conventional cell, and run from Γ up to the wave that doubles the primitive cell. A point with * is interpolated, which is least sure for the lowest branches, and can make a real mode imaginary. At ζ = 0 the longitudinal modes have their shift for that direction.", "A negative frequency is an imaginary one.", "Wavevectors q are in the reciprocal axes of the conventional cell.", "The remaining notes are on the crystal's structure and ground state.", "r²SCAN can choose the wrong magnetic order, or give one to a crystal that really has none."], "caution": "Some of these results are doubtful; see the notes after them.", "values": {"has_imaginary_modes": true, "most_imaginary_frequency_cm-1": -29, "most_imaginary_at": "q = (1/2, 0, 0)", "highest_frequency_cm-1": 470, "optical_frequencies_at_gamma_cm-1": [47, 58, 59, 62, 73, 74, 87, 91, 98, 102, 102, 103, 104, 115, 122, 124, 127, 133, 140, 141, 141, 145, 150, 150, 154, 166, 166, 169, 172, 178, 184, 192, 201, 204, 206, 210, 213, 217, 222, 222, 225, 229, 236, 238, 244, 367, 370, 376, 392, 412, 414, 425, 431, 433, 442, 445, 446], "highest_longitudinal_frequency_at_gamma_cm-1": 470, "frequencies_at_zone_boundary_cm-1": {"q = (1/2, 0, 0)": [-29, 13, 44, 51, 57, 57, 67, 73, 82, 83, 87, 97, 98, 100, 106, 110, 112, 114, 119, 128, 132, 136, 141, 146, 154, 156, 156, 158, 164, 166, 172, 180, 183, 186, 192, 192, 199, 202, 210, 213, 217, 218, 219, 227, 240, 243, 244, 245, 370, 370, 379, 380, 415, 415, 428, 431, 449, 449, 466, 467], "q = (0, 1/2, 1/2)": [11, 11, 53, 53, 61, 61, 63, 63, 75, 75, 93, 93, 102, 102, 112, 112, 119, 119, 127, 127, 131, 131, 147, 147, 153, 153, 156, 156, 161, 161, 174, 174, 183, 183, 194, 194, 201, 201, 213, 213, 218, 218, 227, 227, 236, 236, 240, 240, 371, 371, 379, 379, 417, 417, 428, 428, 449, 449, 467, 467], "q = (1/2, 1/2, 0)": [22, 22, 51, 51, 64, 64, 68, 68, 72, 72, 79, 79, 88, 88, 102, 102, 108, 108, 121, 121, 131, 131, 142, 142, 153, 153, 159, 159, 170, 170, 183, 183, 185, 185, 196, 196, 205, 205, 213, 213, 216, 216, 224, 224, 236, 236, 250, 250, 373, 373, 383, 383, 420, 420, 437, 437, 443, 443, 447, 447], "q = (0, 0, 1/2)": [29, 29, 37, 37, 48, 48, 71, 71, 79, 79, 97, 97, 104, 104, 113, 113, 118, 118, 124, 124, 136, 136, 140, 140, 150, 150, 158, 158, 169, 169, 178, 178, 181, 181, 197, 197, 202, 202, 212, 212, 219, 219, 225, 225, 234, 234, 240, 240, 369, 369, 381, 381, 415, 415, 430, 430, 446, 446, 464, 464], "q = (1/2, 0, 1/2)": [39, 39, 52, 52, 58, 58, 68, 68, 73, 73, 82, 82, 94, 94, 105, 105, 117, 117, 123, 123, 137, 137, 139, 139, 158, 158, 161, 161, 167, 167, 175, 175, 176, 176, 197, 197, 199, 199, 215, 215, 217, 217, 225, 225, 236, 236, 249, 249, 370, 370, 380, 380, 416, 416, 432, 432, 448, 448, 461, 461], "q = (0, 1/2, 0)": [42, 42, 51, 51, 59, 59, 66, 66, 70, 70, 85, 85, 99, 99, 108, 108, 121, 121, 123, 123, 139, 139, 142, 142, 152, 152, 156, 156, 163, 163, 167, 167, 188, 188, 195, 195, 203, 203, 213, 213, 218, 218, 228, 228, 234, 234, 243, 243, 371, 371, 379, 379, 422, 422, 432, 432, 447, 447, 459, 459], "q = (1/2, 1/2, 1/2)": [48, 48, 49, 49, 54, 54, 77, 77, 79, 79, 83, 83, 84, 84, 95, 95, 112, 112, 113, 113, 122, 122, 134, 134, 152, 152, 161, 161, 170, 170, 182, 182, 188, 188, 194, 194, 210, 210, 215, 215, 222, 222, 228, 228, 230, 230, 251, 251, 373, 373, 390, 390, 418, 418, 430, 430, 442, 442, 446, 446]}, "dispersion_cm-1": {"(ζ, 0, 0)": {"ζ = 0": [0, 0, 0, 47, 58, 59, 63, 73, 74, 87, 91, 98, 102, 103, 103, 104, 115, 124, 127, 131, 133, 140, 141, 145, 150, 150, 153, 154, 166, 169, 169, 177, 178, 188, 192, 201, 204, 206, 210, 213, 217, 221, 222, 225, 229, 238, 244, 253, 367, 371, 376, 392, 414, 420, 426, 431, 442, 445, 446, 469], "ζ = 1/4*": [25, 38, 39, 45, 58, 60, 67, 72, 73, 80, 83, 86, 96, 101, 104, 107, 115, 118, 119, 129, 135, 137, 145, 146, 148, 155, 159, 162, 167, 167, 173, 177, 177, 183, 194, 198, 202, 203, 210, 211, 218, 223, 223, 224, 232, 238, 243, 251, 369, 370, 377, 384, 416, 417, 427, 435, 447, 447, 451, 468], "ζ = 1/2": [-29, 13, 44, 51, 57, 57, 67, 73, 82, 83, 87, 97, 98, 100, 106, 110, 112, 114, 119, 128, 132, 136, 141, 146, 154, 156, 156, 158, 164, 166, 172, 180, 183, 186, 192, 192, 199, 202, 210, 213, 217, 218, 219, 227, 240, 243, 244, 245, 370, 370, 379, 380, 415, 415, 428, 431, 449, 449, 466, 467]}, "(0, ζ, 0)": {"ζ = 0": [0, 0, 0, 47, 58, 59, 62, 73, 74, 89, 91, 98, 102, 102, 103, 105, 115, 122, 124, 129, 135, 140, 141, 145, 147, 150, 150, 154, 166, 166, 172, 175, 184, 184, 192, 202, 204, 206, 210, 213, 221, 222, 225, 229, 233, 236, 238, 248, 367, 371, 376, 392, 412, 425, 428, 433, 441, 445, 446, 465], "ζ = 1/4*": [25, 30, 49, 53, 54, 60, 67, 71, 73, 76, 83, 85, 97, 102, 106, 111, 113, 122, 127, 132, 133, 135, 141, 144, 147, 150, 155, 157, 164, 171, 173, 173, 178, 184, 199, 199, 201, 207, 207, 214, 215, 221, 228, 232, 234, 235, 239, 246, 369, 370, 377, 385, 418, 426, 428, 438, 442, 447, 448, 465], "ζ = 1/2": [42, 42, 51, 51, 59, 59, 66, 66, 70, 70, 85, 85, 99, 99, 108, 108, 121, 121, 123, 123, 139, 139, 142, 142, 152, 152, 156, 156, 163, 163, 167, 167, 188, 188, 195, 195, 203, 203, 213, 213, 218, 218, 228, 228, 234, 234, 243, 243, 371, 371, 379, 379, 422, 422, 432, 432, 447, 447, 459, 459]}, "(0, 0, ζ)": {"ζ = 0": [0, 0, 0, 47, 58, 59, 67, 73, 74, 87, 91, 99, 102, 103, 104, 115, 115, 124, 124, 127, 133, 140, 141, 145, 145, 150, 154, 164, 166, 169, 171, 173, 178, 184, 192, 201, 204, 206, 213, 215, 217, 221, 222, 225, 232, 238, 242, 244, 367, 371, 376, 392, 414, 414, 430, 431, 442, 445, 446, 470], "ζ = 1/4*": [15, 19, 40, 41, 45, 52, 65, 69, 80, 91, 94, 97, 104, 105, 106, 113, 114, 120, 125, 131, 131, 132, 142, 145, 148, 151, 154, 166, 167, 167, 175, 176, 178, 182, 194, 200, 203, 205, 212, 214, 219, 220, 221, 226, 232, 238, 241, 241, 367, 370, 377, 387, 415, 415, 430, 431, 445, 446, 452, 469], "ζ = 1/2": [29, 29, 37, 37, 48, 48, 71, 71, 79, 79, 97, 97, 104, 104, 113, 113, 118, 118, 124, 124, 136, 136, 140, 140, 150, 150, 158, 158, 169, 169, 178, 178, 181, 181, 197, 197, 202, 202, 212, 212, 219, 219, 225, 225, 234, 234, 240, 240, 369, 369, 381, 381, 415, 415, 430, 430, 446, 446, 464, 464]}}, "density_of_states": {"bin_width_cm-1": 25, "percent_of_modes": [1, 5, 9, 8, 10, 8, 11, 8, 11, 8, 0, 0, 0, 0, 3, 3, 3, 8, 3], "percent_imaginary": 0.1}, "mean_frequency_cm-1": null, "zero_point_energy_meV_per_atom": null, "vibrational_entropy_J_per_K_mol_atoms": null, "isochoric_heat_capacity_J_per_K_mol_atoms": null}, "structure": {"cell": {"a": 6.149, "b": 6.458, "c": 10.684, "beta": 124.81}, "sites": [["K", "2a", 0, 0, 0], ["K", "4e", 0.2281, 0.0594, 0.7474], ["Ag", "2d", 0.5, 0, 0.5], ["F", "4e", 0.1785, 0.1773, 0.4514], ["F", "4e", 0.2645, 0.7347, 0.4334], ["F", "4e", 0.3879, 0.0495, 0.2786]], "relaxed_in": "r²SCAN", "starting_structure": "a calculated one from the Alexandria database"}, "ground_state": {"method": "r²SCAN", "program": "our DFT code", "energy_above_hull_meV_per_atom": 0, "magnetic_order": "ferromagnetic", "kind_of_order_is_decided_in_this_method": false}, "notes_on_the_results": {"notes": ["There are imaginary modes at 1 of the 8 wavevectors that were calculated. The lowest calculated mode is 29i cm⁻¹ at q = (1/2, 0, 0). It has 60% of its kinetic energy on F and 40% on K. F moves furthest. So the crystal would distort at 0 K, unless zero-point motion prevents it. Heat can make such a structure stable, which harmonic phonons can't show.", "The sums over the modes don't count as values, since they need every mode to be real. With every imaginary mode, which is 0.1% of all, taken as a real one of the same size, the sums over the zone give a mean frequency of 199 cm⁻¹, a zero-point energy of 37.0 meV per atom, and at 298 K an entropy of 32.5 and a heat capacity of 22.6 J/(K·mol of atoms). The lowest gap in the spectrum runs from 253 to 367 cm⁻¹.", "The forces are those of its calculated ferromagnetic order at 0 K.", "The remaining notes are on the crystal's structure and ground state.", "The magnetic order is undecided, since the lowest states are too close to rank with confidence.", "The gap depends on the order: in r²SCAN and on the same k-points, another state, with opposed spins and no net moment, has a gap that is 0.11 eV wider.", "Without a U, the gap in r²SCAN of a compound with moments on an open d shell can be several times too narrow."]}, "run_times": {"this_property": ["Our DFT code, r²SCAN single point, 146 runs (spin-polarised): from 15 s (20 atoms, 64 k-points) to 4.9 min (40 atoms, 32 k-points) on 16 vCPUs, summing to 2.7 h.", "Our DFT code, PBEsol+U single point, 2 runs (20 atoms, spin-polarised): 9 s (36 k-points) and 33 s (120 k-points) on 4 vCPUs.", "Our DFT code, PBEsol+U relaxation (20 atoms, 36 k-points, spin-polarised, 5 steps): 10 s on 16 vCPUs (AMD EPYC).", "Our DFT code, PBEsol+U single point with band energies, 2 runs (20 atoms, 120 k-points, spin-polarised): 37 s (bands at 55 k-points) and 38 s (bands at 86 k-points) on 16 vCPUs (Intel Xeon).", "Our DFT code, PBEsol+U DFPT permittivity and Born charges with their ground state (20 atoms, 48 k-points, further k-points of its own for the field's response, spin-polarised): 2.1 min on 4 vCPUs (AMD EPYC 9R45).", "phonopy, phonon spectrum and thermal properties from given force constants (20 atoms): 14 s on 4 vCPUs (Intel Xeon).", "phonopy, phonon density of states from given force constants (20 atoms): 4 s on 4 vCPUs (Intel Xeon).", "phonopy, phonon dispersion from given force constants (20 atoms): 2 s on 4 vCPUs (Intel Xeon).", "Together these used 44 vCPU-hours."]}}